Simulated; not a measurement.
{"formula": "BaRuZn2Ga", "space_group": "P4/mmm", "property": "optical response and colour of a metal", "method": {"name": "r²SCAN", "program": "dft", "known_error": "In our tests on 21 metals, its reflectance near 633 nm missed the measured one by 4 percentage points in the median, but by 19 to 28 in copper, TiN and AuAl₂, and in an earlier test by 38 in VN."}, "notes": ["The spectrum is that of independent particles, without local fields or spin–orbit coupling. The free electrons' damping isn't calculated, but taken as 0.1 eV. The transitions between bands are smeared by 0.1 eV, and their lifetimes, which would smooth peaks and dips, are left out.", "A reflectance is a flat surface's at normal incidence, and the colour is that of its mirror reflection in daylight. They and ε are means over polarisations. The film is free-standing and has that mean ε, and the sunlight is AM1.5G. The sphere is far smaller than the wavelength, and a value for a range is a mean over photon energy. The dip is the lowest clear local minimum from 390 to 750 nm, and its place is only rough.", "The lowest plasmon is taken as the first energy at which ε₁ rises through zero with an ε₂ under 2, or under 5 if that zero is sharp. The strongest peak of energy loss can lie far higher. Over 8 eV ε₁ often grazes zero, so the plasmon can be many eV wide, and another zero could have counted. Its energy hasn't been tested against measurement."], "values": {"unscreened_plasma_energy_of_free_electrons_eV": 3.92, "least_unscreened_plasma_energy_over_polarisations_eV": 3.58, "polarisation_of_plasmon_and_onset": "along c", "lowest_plasmon_eV": 11.98, "interband_onset_eV": 0.49, "reflectance_percent": {"450 nm": 34, "550 nm": 36, "633 nm": 33, "650 nm": 33}, "permittivity_at_633_nm": {"ε1": 7.9, "ε2": 8.4}, "dip_in_reflectance": {"wavelength_nm": 420, "reflectance_percent": 32}, "interband_ε2": {"0.5 eV": 8.2, "0.75 eV": 8.0, "1 eV": 6.5, "1.25 eV": 4.6, "1.5 eV": 4.3, "2 eV": 8.4, "3 eV": 8.0, "5 eV": 7.7}, "colour_CIELAB": {"L*": 66, "a*": -2, "b*": 2, "C*": 2}, "sunlight_absorbed_by_an_opaque_piece_percent": 61, "daylight_through_a_10_nm_film_percent": 42, "width_of_hyperbolic_range_eV": 0.0, "absorption_of_a_small_sphere_in_water_um2_per_um3": {"400 to 700 nm": 13, "700 to 1350 nm": 12}, "mean_interband_ε2_from_800_to_2500_nm": 6.3}, "structure": {"cell": {"a": 4.905, "c": 4.776}, "sites": [["Ba", "1a", 0, 0, 0], ["Ru", "1d", 0.5, 0.5, 0.5], ["Zn", "2e", 0, 0.5, 0.5], ["Ga", "1c", 0.5, 0.5, 0]], "relaxed_in": "r²SCAN", "starting_structure": "a calculated one from the Open Quantum Materials Database"}, "ground_state": {"method": "r²SCAN", "program": "dft", "energy_above_hull_meV_per_atom": 0, "magnetic_order": "none"}, "notes_on_the_results": {"notes": ["The free electrons' plasma energy is 3.92 eV (3.6 across c and 4.5 along c). The plasmon is given for light polarised along c, where the crystal conducts best. That polarisation's ε₁ first rises through zero at 1.31 eV, but with an ε₂ of 7.9 that is too damped to count as a plasmon. The lowest zero that is sharp, or has little loss, is the plasmon at 11.98 eV.", "Up to 8 eV, the mean ε₂ of the transitions between bands has local peaks of 9.6 at 2.3 eV and 12 at 4.3 eV. For light polarised along c, the ε₂ of the transitions between bands first reaches 1 at 0.49 eV. A clear window, in which it stays under 1 just above the plasmon, is looked for only where the plasmon lies under 5 eV.", "At 633 nm, depending on the polarisation, it reflects 31% across c and 38% along c, a contrast of 7 points.", "Between 0.5 and 5 eV, a small sphere of it in water absorbs with its most prominent peak at 1.14 eV, where its cross-section for each volume is 20 μm² per μm³ and ε is −2.3 + 4.9i. By 5 eV that cross-section has risen further, to 63. The sphere's plasmon needs ε₁ near −3.5 and a small ε₂.", "From 4.33 eV to 4.48 eV, ε₁ is negative for one polarisation and positive for another, and that is the widest of several such stretches. But to count as hyperbolic it has to be larger in size than ε₂ in both, and no such range is 0.05 eV wide. Within that stretch it comes nearest at 4.41 eV, where ε is 1.1 + 12i across c and −1.0 + 12i along c."]}, "run_times": {"this_property": ["r²SCAN single point with independent-particle optics (5 atoms, 500 k-points, 75 bands, k·p interpolation between the k-points): 45 s on 4 vCPUs (AMD EPYC)."]}}